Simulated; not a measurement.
{"formula": "SrNi5P3", "space_group": "Cmcm", "property": "Bader charges", "method": {"name": "r²SCAN, with Bader's analysis of the density", "program": "our DFT code", "known_error": "In our tests on over 100 crystals, our DFT code's and VASP's mean charges of an element differed by 0.01 e in the median, and by about 0.3 e at most, in perchlorates, where our DFT code's match a calculation with all the electrons."}, "notes": ["Sites are numbered by element in the order of the structure's list, and are given only where an element's atoms differ by 0.05 e or more.", "A Bader charge is not an oxidation state: in a salt it's usually smaller, and in an alloy it also counts how the atoms share the space.", "Our own script averages the atoms' charges, and gives any maximum of the density on a bond between two like atoms of a non-metal or metalloid to those atoms.", "Electrons between the atoms, as in an electride, count as an atom's unless the density has a maximum there."], "values": {"mean_charges_e": {"Sr": 1.39, "Ni": 0.09, "P": -0.61}, "charges_of_unlike_sites_e": {"Ni1": 0.12, "Ni2": 0.1, "Ni3": 0.06}, "mean_basin_volumes_Å3": {"Sr": 16.7, "Ni": 11.3, "P": 15.8}}, "structure": {"cell": {"a": 3.587, "b": 11.677, "c": 11.522}, "sites": [["Sr", "4c", 0, 0.1627, 0.25], ["Ni", "4a", 0, 0, 0], ["Ni", "8f", 0, 0.1975, 0.5676], ["Ni", "8f", 0, 0.4506, 0.1449], ["P", "4c", 0, 0.8855, 0.25], ["P", "8f", 0, 0.381, 0.5365]], "relaxed_in": "r²SCAN", "starting_structure": "a calculated one from the Materials Project"}, "ground_state": {"method": "r²SCAN", "program": "our DFT code", "energy_above_hull_meV_per_atom": 0, "magnetic_order": "none"}, "run_times": {"this_property": ["Our DFT code, r²SCAN single point with Bader charges (18 atoms, 450 k-points): 32 s on 16 vCPUs (AMD EPYC)."]}}